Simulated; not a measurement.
{"formula": "Y3Al5O12", "space_group": "Ia-3d", "property": "point defect", "of": {"defect": "Al on Y's site"}, "method": {"name": "DD-RSH-CAM supercell at one k-point, with the atoms held where r²SCAN left them after a search in PBEsol, and corrected for its size", "program": "VASP 6.6.1, with our DFT code for the band gap and the permittivities, and pydefect 0.10.1 for the correction", "known_error": "This sort of defect wasn't checked systematically, but donors' levels deeper than 0.1 eV were 0.4 eV from measured ones on average, and anion vacancies' 0.2 eV."}, "notes": ["In our tests on nine oxides of Zn, Cd or main-group metals, DD-RSH-CAM's gap was always wider than the measured one, by 0.7 eV on average. So this gap may be too wide, and levels may lie nearer one edge or both than is given.", "The remaining notes are on the crystal's structure and ground state.", "The gap in r²SCAN is typically 20 to 30% too narrow, by our tests."], "caution": "Some of these results are doubtful; see the notes after them.", "values": {"host_band_gap_eV": 8.11, "stable_charges": null, "transition_levels": [{"charges": "+2/+1", "above_valence_band_eV": null, "below_conduction_band_eV": null}, {"charges": "+1/0", "above_valence_band_eV": null, "below_conduction_band_eV": null}, {"charges": "0/-2", "above_valence_band_eV": null, "below_conduction_band_eV": null}]}, "structure": {"cell": {"a": 12.01}, "sites": [["Y", "24c", 0.125, 0, 0.25], ["Al", "16a", 0, 0, 0], ["Al", "24d", 0.375, 0, 0.25], ["O", "96h", 0.0307, 0.0504, 0.6489]], "relaxed_in": "r²SCAN", "starting_structure": "a measured one from the Crystallography Open Database"}, "ground_state": {"method": "r²SCAN", "program": "our DFT code", "energy_above_hull_meV_per_atom": 0, "magnetic_order": "none"}, "notes_on_the_results": {"notes": ["Charges from +4 to −2 were calculated, in a supercell of 80 atoms whose images lie 10.4 Å apart. There, at one mean-value k-point, away from Γ, VASP relaxed 21 defect structures with PBEsol, and then, with r²SCAN, the best at each charge that the defect held. A relaxation stops, often at its first step in the second functional, once it is predicted to gain under 4 meV more in the first or 8 meV in the second, and that gain is counted. One that runs out of steps may have up to 50 meV left. The size correction (after Kumagai and Oba) uses a static permittivity of 11.1.", "VASP then ran DD-RSH-CAM on five of the defect's structures and on the perfect cell, with the atoms held. Those are the states that were stable in r²SCAN or might become so, and the hybrid hasn't tested any other charge. The valence-band top is the perfect cell's highest level, moved by r²SCAN's step from its k-point to the true top, and the gap of 8.1 eV is DD-RSH-CAM's by our DFT code. DD-RSH-CAM's share of exact exchange falls from 100% at short range to 29% at long range, which is the inverse of the crystal's electronic permittivity, and is half way between at 0.3 Å.", "As the Fermi level rises through the gap, the defect's charge seems to go from +2 to +1, then 0, then −2. (+2/+1) isn't settled, and came out 1.38 eV above the valence-band top and 6.72 eV below the conduction-band bottom. (+1/0) isn't settled, and came out 2.31 eV above the valence-band top and 5.79 eV below the conduction-band bottom. (0/−2) isn't settled: at a charge of −1, its hole might trap itself in so polar a crystal, and no distortion that would trap it was calculated. Whatever that state's energy, the charges 0 and −2 cross 7.84 eV above the valence-band top and 0.27 eV below the conduction-band bottom. The charge of 0 may not be stable at all, since the state at a charge of −1 may lie lower.", "Counting from the valence-band top, the study from r²SCAN's energies, in HSE06's gap of 6.3 eV, has (+1/0) at 1.52 eV. That puts (+1/0) 4.74 eV below HSE06's conduction-band bottom. That study's energy at a charge of +1 isn't plain r²SCAN's, whose self-interaction tends to spread a carrier. The trapped hole's energy is taken from its orbital, as calculated in the same structure without that carrier.", "At a charge of 0, it has 5 O at 1.88 to 2.05 Å, where Y had 8 O at 2.31 to 2.44 Å, and lies 0.7 Å off the site. At a charge of +1, with one unpaired electron and 80% of the atoms' spin on one O, it has 5 O at 1.84 to 1.98 Å, where Y had 8 O at 2.31 to 2.44 Å, and lies 0.8 Å off the site. At a charge of −2, it has 5 O at 2.17 to 2.61 Å, where Y had 8 O at 2.31 to 2.44 Å. At a charge of +2, it has 5 O at 1.85 to 1.96 Å, where Y had 8 O at 2.31 to 2.44 Å, and lies 0.8 Å off the site, and one O atom has moved 1.4 Å towards the defect's site.", "At a charge of +2, DD-RSH-CAM leaves a force of 1.7 eV/Å, net of any in the perfect cell, on an atom, so that state might gain up to some tenths of an eV by relaxing. With self-interaction taken out, the study in r²SCAN traps a hole 1.52 eV from the valence-band top, at a charge of +1. Methods can differ by half an eV or more on such a carrier, even on one structure.", "An electron that might trap itself beside it wasn't sought. This Al has its usual valence at a charge of 0, so at −2 the last electrons may be trapped on the host's atoms beside it. Places off the site weren't searched at a charge of 0, and so small an ion may lie lower at one. This Al has no valence electron left to give once the defect's charge is 0, so at +2 the further holes are on the host's atoms, some of which may have formed a new bond. Only the nearest neighbours are listed, so longer bonds may be left out."]}, "run_times": {"this_property": ["Our DFT code, r²SCAN DFPT permittivity and Born charges with their ground state (80 atoms, 3×3×3 k-mesh): 3.0 min on 16 vCPUs (Intel Xeon).", "Our DFT code, RPA@r²SCAN dielectric matrix at one q-point with its ground state (80 atoms, 1 k-point, 3,613 empty bands, 100 eV screening cutoff): 3.3 min on 16 vCPUs (AMD EPYC).", "Our DFT code, DD-RSH-CAM single point (80 atoms, 2×2×2 k-mesh): 5.0 min on 16 vCPUs (AMD EPYC).", "Our DFT code, r²SCAN single point (80 atoms, 3×3×3 k-mesh): 8 s on 16 vCPUs (AMD EPYC).", "Our DFT code, HSE06 single point (80 atoms, 2×2×2 k-mesh): 2.3 min on 16 vCPUs (AMD EPYC).", "Our DFT code, r²SCAN single point with band energies (80 atoms, 3×3×3 k-mesh, bands at 4 k-points): 28 s on 16 vCPUs (AMD EPYC).", "Our DFT code, r²SCAN DFPT Γ-point phonons, permittivity and Born charges with their ground state (80 atoms, 3×3×3 k-mesh): 4.1 min on one H100 GPU.", "pydefect, finite-size charge corrections, 36 runs: 2 to 4 s each on 4 vCPUs, summing to 1.7 min.", "Its runs, timed or not, include those on the perfect crystal, and the semilocal search for the defect's structures."]}}